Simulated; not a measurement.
{"formula": "NaSrP3O9", "space_group": "P-1", "property": "Bader charges", "method": {"name": "r²SCAN, with Bader's analysis of the density", "program": "our DFT code", "known_error": "In our tests on over 100 crystals, our DFT code's and VASP's mean charges of an element differed by 0.01 e in the median, and by about 0.3 e at most, in perchlorates, where our DFT code's match a calculation with all the electrons."}, "notes": ["A Bader charge is not an oxidation state: in a salt it's usually smaller, and in an alloy it also counts how the atoms share the space.", "Our own script averages the atoms' charges, and gives any maximum of the density on a bond between two like atoms of a non-metal or metalloid to those atoms.", "The remaining notes are on the crystal's structure and ground state.", "The gap in r²SCAN is typically 20 to 30% too narrow, by our tests."], "structure": {"cell": {"a": 6.826, "b": 7.158, "c": 7.733, "alpha": 83.95, "beta": 80.48, "gamma": 82.96}, "sites": [["Na", "2i", 0.0354, 0.1299, 0.1555], ["Sr", "2i", 0.4888, 0.769, 0.857], ["P", "2i", 0.1032, 0.6186, 0.2232], ["P", "2i", 0.2975, 0.8356, 0.4442], ["P", "2i", 0.3342, 0.2886, 0.7715], ["O", "2i", 0.1315, 0.3539, 0.6992], ["O", "2i", 0.147, 0.7642, 0.0726], ["O", "2i", 0.1615, 0.4152, 0.2], ["O", "2i", 0.1894, 0.6683, 0.3918], ["O", "2i", 0.2462, 0.8437, 0.6377], ["O", "2i", 0.2699, 0.0087, 0.3228], ["O", "2i", 0.3196, 0.1148, 0.8983], ["O", "2i", 0.416, 0.4436, 0.8423], ["O", "2i", 0.4683, 0.2444, 0.5868]], "relaxed_in": "r²SCAN", "starting_structure": "a calculated one from the Materials Project"}, "values": {"mean_charges_e": {"Na": 0.9, "Sr": 1.71, "P": 3.87, "O": -1.58}, "mean_basin_volumes_Å3": {"Na": 8.5, "Sr": 16.6, "P": 2.9, "O": 16.7}}, "ground_state": {"method": "r²SCAN", "program": "our DFT code", "energy_above_hull_meV_per_atom": 0, "magnetic_order": "none"}, "run_times": {"this_property": ["Our DFT code, r²SCAN single point with Bader charges (28 atoms, 120 k-points): 24 s on 16 vCPUs (AMD EPYC)."]}}